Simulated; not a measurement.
{"material": "amorphous Zr₅₁Ti₃₉Hf₁₀ oxide", "family": "optical oxide films and glasses", "design": {"base": "Zr", "second": "Ti", "second_percent": 39, "third": "Hf", "third_percent": 10, "fourth": null, "fourth_percent": 0}, "nominal_atomic_percent": {"Hf": 3.33, "O": 66.67, "Ti": 13.0, "Zr": 17.0}, "method": "One cell of this glass, which learned potentials quenched from the melt and DFT then relaxed. One cell's values scatter about the glass's. Springs kept the hot anions from pairing. So fast a quench leaves more disorder than a real glass has, and the composition may really crystallise or unmix. VASP then calculated the cells in r²SCAN+rVV10 at one k-point, without spin. A cell counts as relaxed if no force is over 0.15 eV/Å. A learned potential proposes how the ions follow a strain or a field, and directions in which it slides are pinned. That can leave one cell's modulus a fifth too high. The moduli are Voigt's averages, an upper bound. Neighbours are counted within 1.32 times the cation's usual distance to its three nearest anions, and their means are over the cations. The mean bond length averages each kind of bond's median. The formation energy is from the elements' crystals and molecules, whose runs had their own cutoff and k-meshes, with no correction. The electrons' responses are plain r²SCAN's. The spectrum is of independent electrons on a finer mesh, with the empty bands raised by HSE06's shift. Tauc's line is fitted where α is 30,000 to 200,000 per cm, and no gap is given where it ends well below the cells' lowest transitions. The index is at 633 nm, from ε∞ in a finite field, with that spectrum's dispersion.", "check_against_measurements": {"summary": "Against measurements on dense films and bulk glasses of oxides and oxynitrides, this method's mean error, and its root-mean-square error in a change, were: density 1% low and 5% (45 cases); Young's modulus 18% low and 21% (29 cases); index 1% high and 3% (34 cases); dielectric constant κ 3% low and 37% (76 cases); Tauc gap 13% low and 23% (31 cases, and 1 with no value). Over amorphous materials of all sorts, they were 1% high and 2% for 50 bond lengths, and 1% high and 13% for 53 coordination numbers. No formation energy or thermal conductivity was compared.", "properties": {"density": {"bar": "met", "least_change_taken_as_resolved": "12%"}, "Young's modulus": {"bar": "missed, with an error in a change of 21% (23% among films), against a bar of 11% and 64% for predicting no change", "least_change_taken_as_resolved": "26%"}, "refractive index": {"bar": "missed, with an error in a change of 4.1% among films, against a bar of 3.5% and 19% for predicting no change", "least_change_taken_as_resolved": "7%"}, "dielectric constant κ": {"bar": "missed, with an error in a change of 37% (45% among films), against a bar of 15% and 90% for predicting no change", "least_change_taken_as_resolved": "57%"}, "Tauc gap": {"bar": "missed, with an error in a change of 23%, against a bar of 9% and 39% for predicting no change", "least_change_taken_as_resolved": "26%"}, "mean bond length": {"bar": "missed, with an error in a change of 2.7% among films, against a bar of 2% and 22% for predicting no change", "least_change_taken_as_resolved": "4%"}, "mean coordination number": {"bar": "missed, with an error in a change of 13% (15% among films), against a bar of 10% and 69% for predicting no change", "least_change_taken_as_resolved": "17%"}}}, "known_limit": "In the comparison with measurements, five of nine films with much La or Zr had a calculated κ of 1.6 to 1.8 times the measured one, though two of LaLuO₃ had a third too little. So a rise in κ that comes from adding either may not be real.", "atoms_in_the_cell": {"Hf": 3, "O": 66, "Ti": 13, "Zr": 17}, "density_g_per_cm3": 5.134, "youngs_modulus_gpa": 118.91, "mean_coordination": 6.0, "mean_bond_length_angstrom": 2.061, "formation_energy_ev_per_atom": -3.517, "static_dielectric_constant": 22.105, "refractive_index": 2.221, "tauc_gap_ev": 4.345, "bulk_modulus_gpa": 108.043, "shear_modulus_gpa": 45.159, "electronic_dielectric_constant": 4.726, "hse06_gap_between_levels_at_gamma_ev": 4.241, "failures": [], "structure_from_the_learned_potential": {"cubic_cell_side_angstrom": 10.675, "positions_angstrom": {"Hf": [[2.053, 4.943, 7.401], [3.641, 4.079, 1.618], [5.12, 8.894, 8.904]], "O": [[2.012, 0.51, 10.585], [1.65, 6.43, 8.668], [4.849, 4.71, 0.134], [1.031, 3.017, 3.5], [8.257, 5.591, 10.351], [10.518, 1.979, 10.407], [0.89, 8.429, 0.406], [5.441, 6.903, 9.379], [1.896, 1.43, 7.732], [3.018, 4.175, 8.972], [6.975, 4.164, 6.03], [2.023, 3.544, 5.857], [10.333, 1.287, 2.198], [8.448, 3.342, 9.422], [1.211, 7.361, 3.104], [2.399, 10.122, 2.171], [5.61, 3.743, 2.321], [2.895, 9.151, 4.892], [8.955, 9.486, 4.695], [2.21, 6.068, 5.599], [7.496, 6.897, 6.786], [4.33, 0.029, 8.14], [9.587, 1.585, 7.823], [5.405, 0.255, 2.292], [5.987, 9.14, 4.157], [10.597, 5.053, 2.573], [1.652, 1.012, 5.269], [8.081, 4.646, 3.833], [0.568, 3.686, 8.242], [10.603, 10.075, 9.373], [1.925, 3.288, 0.786], [6.842, 5.909, 1.746], [3.509, 2.124, 2.388], [4.251, 0.84, 4.919], [10.365, 9.624, 2.622], [1.736, 9.259, 7.315], [10.225, 6.496, 5.021], [5.257, 2.42, 7.728], [8.632, 10.605, 0.101], [0.092, 5.02, 0.039], [2.958, 4.715, 3.463], [10.21, 4.055, 5.703], [7.183, 8.642, 9.311], [5.386, 6.033, 4.307], [3.269, 8.215, 9.529], [4.11, 7.825, 2.551], [9.635, 7.725, 9.044], [6.853, 0.153, 5.807], [5.489, 8.641, 6.988], [2.687, 5.923, 0.878], [7.374, 0.707, 8.445], [6.914, 8.73, 1.483], [5.353, 10.356, 10.486], [4.02, 1.982, 10.221], [7.824, 0.331, 2.754], [4.607, 3.595, 5.061], [9.167, 5.448, 7.816], [6.768, 1.979, 10.529], [6.431, 4.699, 8.716], [8.727, 9.527, 7.174], [8.587, 3.712, 1.418], [9.5, 1.289, 5.282], [4.162, 5.317, 6.987], [6.671, 2.09, 4.168], [9.405, 7.096, 1.871], [7.819, 7.225, 4.203]], "Ti": [[5.859, 0.426, 4.149], [8.368, 0.579, 6.726], [8.908, 9.324, 9.052], [6.324, 3.78, 4.015], [2.647, 8.638, 3.243], [6.926, 10.418, 1.154], [3.923, 5.366, 5.027], [9.394, 0.31, 3.578], [9.785, 4.569, 9.237], [8.659, 1.565, 9.588], [8.524, 5.405, 2.174], [5.386, 1.29, 9.13], [5.617, 4.088, 7.238]], "Zr": [[2.877, 2.36, 4.309], [0.891, 4.953, 4.401], [3.634, 6.071, 9.773], [7.109, 8.66, 5.784], [8.578, 5.478, 5.742], [1.233, 8.424, 8.977], [1.907, 2.344, 9.537], [6.827, 4.063, 0.155], [0.354, 2.232, 6.435], [6.041, 7.485, 2.877], [9.772, 7.956, 3.679], [0.725, 6.602, 1.197], [0.06, 3.183, 1.617], [7.494, 6.623, 8.834], [2.938, 10.536, 6.473], [3.747, 0.537, 1.103], [0.277, 10.515, 0.759]]}}, "structure_relaxed_by_dft": {"cubic_cell_side_angstrom": 10.678, "positions_angstrom": {"Hf": [[2.045, 4.942, 7.401], [3.632, 4.077, 1.608], [5.134, 8.902, 8.917]], "O": [[2.008, 0.518, 10.591], [1.672, 6.438, 8.665], [4.85, 4.715, 0.128], [1.023, 3.014, 3.498], [8.25, 5.576, 10.37], [10.507, 1.993, 10.401], [0.901, 8.425, 0.417], [5.452, 6.908, 9.353], [1.907, 1.426, 7.736], [3.017, 4.172, 8.971], [6.971, 4.158, 6.029], [2.023, 3.549, 5.857], [10.324, 1.273, 2.196], [8.42, 3.336, 9.419], [1.211, 7.345, 3.11], [2.386, 10.128, 2.166], [5.599, 3.747, 2.319], [2.908, 9.164, 4.88], [8.978, 9.488, 4.718], [2.208, 6.067, 5.598], [7.505, 6.898, 6.787], [4.341, 0.037, 8.153], [9.597, 1.564, 7.85], [5.414, 0.286, 2.287], [5.981, 9.157, 4.166], [10.601, 5.055, 2.562], [1.656, 1.016, 5.268], [8.065, 4.667, 3.823], [0.573, 3.679, 8.241], [10.62, 10.06, 9.385], [1.913, 3.29, 0.783], [6.835, 5.918, 1.752], [3.497, 2.125, 2.382], [4.264, 0.855, 4.931], [10.381, 9.618, 2.645], [1.735, 9.262, 7.301], [10.222, 6.489, 5.021], [5.222, 2.43, 7.726], [8.639, 10.604, 0.092], [0.085, 5.023, 0.031], [2.952, 4.705, 3.462], [10.215, 4.054, 5.703], [7.191, 8.645, 9.307], [5.383, 6.047, 4.313], [3.283, 8.227, 9.547], [4.108, 7.838, 2.543], [9.643, 7.699, 9.056], [6.87, 0.168, 5.8], [5.491, 8.667, 6.989], [2.689, 5.906, 0.868], [7.348, 0.755, 8.433], [6.91, 8.75, 1.486], [5.361, 10.36, 10.487], [4.026, 1.986, 10.231], [7.832, 0.309, 2.774], [4.607, 3.607, 5.044], [9.154, 5.423, 7.824], [6.776, 1.953, 10.567], [6.428, 4.696, 8.721], [8.714, 9.533, 7.202], [8.591, 3.707, 1.421], [9.51, 1.281, 5.305], [4.155, 5.31, 6.992], [6.68, 2.101, 4.145], [9.409, 7.099, 1.866], [7.809, 7.249, 4.201]], "Ti": [[5.867, 0.436, 4.151], [8.361, 0.582, 6.749], [8.929, 9.301, 9.076], [6.324, 3.793, 4.008], [2.638, 8.642, 3.237], [6.936, 10.445, 1.161], [3.917, 5.373, 5.028], [9.41, 0.308, 3.594], [9.775, 4.55, 9.247], [8.672, 1.567, 9.601], [8.52, 5.42, 2.146], [5.396, 1.294, 9.121], [5.614, 4.092, 7.241]], "Zr": [[2.879, 2.367, 4.305], [0.891, 4.959, 4.389], [3.655, 6.065, 9.761], [7.112, 8.669, 5.796], [8.582, 5.465, 5.74], [1.269, 8.433, 8.979], [1.911, 2.354, 9.536], [6.816, 4.042, 0.17], [0.356, 2.232, 6.44], [6.047, 7.502, 2.883], [9.769, 7.956, 3.691], [0.74, 6.594, 1.196], [0.053, 3.174, 1.621], [7.506, 6.617, 8.836], [2.946, 10.548, 6.473], [3.75, 0.537, 1.096], [0.295, 10.498, 0.778]]}}, "run_times": ["melt and quench on the learned potential PET-MAD-S 1.6 (with VASP's single points, to correct its pressure), 6 runs (99 to 102 atoms): 6,237 to 7,175 s each on 4 vCPUs (AMD EPYC).", "r²SCAN+rVV10 relaxation in VASP, 6 runs (99 to 102 atoms): 352 to 583 s each on 16 vCPUs (AMD EPYC, Intel Xeon).", "r²SCAN response to a field in VASP, 4 runs (99 to 102 atoms): 1,768 to 2,610 s each on 16 vCPUs (AMD EPYC).", "r²SCAN+rVV10 force constants in VASP, 4 runs (99 to 102 atoms): 635 to 1,057 s each on 16 vCPUs (AMD EPYC).", "r²SCAN+rVV10 elastic constants in VASP, 5 runs (99 to 102 atoms): 960 to 1,987 s each on 16 vCPUs (AMD EPYC, Intel Xeon).", "HSE06 levels in VASP, 4 runs (99 to 102 atoms): 310 to 418 s each on 16 vCPUs (AMD EPYC).", "r²SCAN optical spectrum in VASP, 4 runs (99 to 102 atoms): 630 to 1,137 s each on 16 vCPUs (AMD EPYC).", "r²SCAN+rVV10 elastic constants in VASP, with no result: 1,290 s on 16 vCPUs (AMD EPYC)."]}